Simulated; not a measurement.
{"series": "The ions of FeOClₙ, in the gas", "what_changes": "the number of Cl ligands, n", "about": "These values are gathered from the members' own records, and the series may have further members that aren't given here. A pair of members is compared in the methods that have both. The methods disagree on it if two put it in opposite orders, each by more than any stated margin, and it's otherwise too close to tell if one is within that margin. Signs are counted likewise. A percentage is null where the mean size is within the margin. Agreement between methods doesn't show that they're right.", "quantities": [{"quantity": "the vertical ionisation energy, in eV", "methods_and_checks": ["Single points in PySCF, in a triple-zeta basis with diffuse functions (quadruple zeta for CCSD(T)), on ωB97X-D3(BJ) structures, with a shared spin–orbit shift and, unless the value is vertical, zero-point energy. A member may never have been made. The check that follows covers only the members that are marked as within it. On 24 measured vertical ionisation energies of transition metals' compounds (d⁰ and d¹⁰ halides and oxides, metallocenes and two carbonyls), ωB97M-V is off by a mean of 0.22 eV (2.3%), which passes the limit of 5% that was set beforehand, as do its trends."], "members": [{"member": "FeO", "note": "It's within the check. The double hybrid lies 0.75 eV outside the other functionals' range for this value. Either side may be wrong, as where one determinant describes a species badly.", "ωB97M-V": 8.67, "PBE0-D3(BJ)": 8.63, "r²SCAN-D4": 8.7, "B2GP-PLYP-D3(BJ)": 7.88, "CCSD(T)": 8.48}, {"member": "FeOCl", "note": "In ωB97M-V, FeOCl⁺ at the neutral's structure is a mixture of spins (⟨S²⟩ is 6.72, against 6.00 for a pure quintet), and no energy is corrected for that. The quartet of FeOCl lies too close to its sextet to be sure of its spin.", "ωB97M-V": 10.95, "PBE0-D3(BJ)": 10.81, "r²SCAN-D4": 10.7, "B2GP-PLYP-D3(BJ)": 11.41, "CCSD(T)": 11.07}, {"member": "FeOCl2", "note": "In ωB97M-V, FeOCl2⁺ at the neutral's structure is a mixture of spins (⟨S²⟩ is 4.40, against 3.75 for a pure quartet), and no energy is corrected for that. In the reference determinant of B2GP-PLYP-D3(BJ), FeOCl2 is a mixture of spins (⟨S²⟩ is 6.64, against 6.00 for a pure quintet), which makes B2GP-PLYP-D3(BJ) less sure.", "ωB97M-V": 11.0, "PBE0-D3(BJ)": 10.77, "r²SCAN-D4": 10.35, "B2GP-PLYP-D3(BJ)": 10.84, "CCSD(T)": 10.86}], "agreement": {"margin": 0.05, "all methods": {"on_each_member's_sign": {"agree": 3, "disagree": 0}, "on_each_pair's_order": {"agree": 2, "disagree": 0, "too_close_to_tell": 1}}, "PBE0-D3(BJ) against ωB97M-V": {"on_each_member's_sign": {"agree": 3, "disagree": 0}, "on_each_pair's_order": {"agree": 2, "disagree": 0, "too_close_to_tell": 1}, "mean_difference": -0.137, "mean_absolute_difference_as_percent_of_the_mean_size": 1.3, "mean_absolute_difference_in_changes_between_members_as_percent_of_their_mean_size": 8.2}, "r²SCAN-D4 against ωB97M-V": {"on_each_member's_sign": {"agree": 3, "disagree": 0}, "on_each_pair's_order": {"agree": 2, "disagree": 0, "too_close_to_tell": 1}, "mean_difference": -0.29, "mean_absolute_difference_as_percent_of_the_mean_size": 3.0, "mean_absolute_difference_in_changes_between_members_as_percent_of_their_mean_size": 29.2}, "B2GP-PLYP-D3(BJ) against ωB97M-V": {"on_each_member's_sign": {"agree": 3, "disagree": 0}, "on_each_pair's_order": {"agree": 2, "disagree": 0, "too_close_to_tell": 1}, "mean_difference": -0.163, "mean_absolute_difference_as_percent_of_the_mean_size": 4.6, "mean_absolute_difference_in_changes_between_members_as_percent_of_their_mean_size": 53.6}, "CCSD(T) against ωB97M-V": {"on_each_member's_sign": {"agree": 3, "disagree": 0}, "on_each_pair's_order": {"agree": 2, "disagree": 0, "too_close_to_tell": 1}, "mean_difference": -0.07, "mean_absolute_difference_as_percent_of_the_mean_size": 1.5, "mean_absolute_difference_in_changes_between_members_as_percent_of_their_mean_size": 13.3}}}, {"quantity": "the adiabatic ionisation energy, in eV", "methods_and_checks": ["Single points in PySCF, in a triple-zeta basis with diffuse functions (quadruple zeta for CCSD(T)), on ωB97X-D3(BJ) structures, with a shared spin–orbit shift and, unless the value is vertical, zero-point energy. A member may never have been made. Each ion has the lowest form that any start reached. Other isomers weren't searched for, and may lie lower. The check that follows covers only the members that are marked as within it. On 23 measured adiabatic ionisation energies of transition metals' compounds (small oxides, carbonyls, Cp compounds and three monofluorides), ωB97M-V is off by a mean of 0.22 eV (2.9%), which passes the limit of 5% that was set beforehand, as do its trends."], "members": [{"member": "FeO", "note": "It's within the check. The double hybrid lies 0.73 eV outside the other functionals' range for this value. Either side may be wrong, as where one determinant describes a species badly.", "ωB97M-V": 8.66, "PBE0-D3(BJ)": 8.63, "r²SCAN-D4": 8.7, "B2GP-PLYP-D3(BJ)": 7.89, "CCSD(T)": 8.47}, {"member": "FeOCl", "note": "The double hybrid lies 0.78 eV outside the other functionals' range for this value. Either side may be wrong, as where one determinant describes a species badly. The quartet of FeOCl lies too close to its sextet to be sure of its spin. Its own record has more doubts.", "ωB97M-V": 10.5, "PBE0-D3(BJ)": 10.37, "r²SCAN-D4": 9.92, "B2GP-PLYP-D3(BJ)": 11.28, "CCSD(T)": 10.38}, {"member": "FeOCl2", "note": "FeOCl2⁺ has 1 new O–Cl contact at a bonding distance (1.67 Å). So this value isn't comparable with an intact ion's. ωB97M-V is 0.40 eV from CCSD(T) for this value, so the main value is unsure. In r²SCAN-D4 the adiabatic ionisation energy is above the vertical one, by up to 0.14 eV in electronic energy, which a method's own lowest structures and states couldn't give. These are single points on ωB97X-D3(BJ)'s, so at least one of the two values is poor there. Its own record has more doubts.", "ωB97M-V": 9.94, "PBE0-D3(BJ)": 10.0, "r²SCAN-D4": 10.49, "B2GP-PLYP-D3(BJ)": 9.53, "CCSD(T)": 10.34}], "agreement": {"margin": 0.05, "all methods": {"on_each_member's_sign": {"agree": 3, "disagree": 0}, "on_each_pair's_order": {"agree": 2, "disagree": 1}}, "PBE0-D3(BJ) against ωB97M-V": {"on_each_member's_sign": {"agree": 3, "disagree": 0}, "on_each_pair's_order": {"agree": 3, "disagree": 0}, "mean_difference": -0.0333, "mean_absolute_difference_as_percent_of_the_mean_size": 0.8, "mean_absolute_difference_in_changes_between_members_as_percent_of_their_mean_size": 10.3}, "r²SCAN-D4 against ωB97M-V": {"on_each_member's_sign": {"agree": 3, "disagree": 0}, "on_each_pair's_order": {"agree": 2, "disagree": 1}, "mean_difference": 0.00333, "mean_absolute_difference_as_percent_of_the_mean_size": 4.0, "mean_absolute_difference_in_changes_between_members_as_percent_of_their_mean_size": 61.4}, "B2GP-PLYP-D3(BJ) against ωB97M-V": {"on_each_member's_sign": {"agree": 3, "disagree": 0}, "on_each_pair's_order": {"agree": 3, "disagree": 0}, "mean_difference": -0.133, "mean_absolute_difference_as_percent_of_the_mean_size": 6.7, "mean_absolute_difference_in_changes_between_members_as_percent_of_their_mean_size": 84.2}, "CCSD(T) against ωB97M-V": {"on_each_member's_sign": {"agree": 3, "disagree": 0}, "on_each_pair's_order": {"agree": 2, "disagree": 0, "too_close_to_tell": 1}, "mean_difference": 0.03, "mean_absolute_difference_as_percent_of_the_mean_size": 2.4, "mean_absolute_difference_in_changes_between_members_as_percent_of_their_mean_size": 32.1}}}, {"quantity": "the adiabatic electron affinity, in eV", "methods_and_checks": ["Single points in PySCF, in a triple-zeta basis with diffuse functions (quadruple zeta for CCSD(T)), on ωB97X-D3(BJ) structures, with a shared spin–orbit shift and, unless the value is vertical, zero-point energy. A member may never have been made. Each ion has the lowest form that any start reached. Other isomers weren't searched for, and may lie lower. The check that follows covers only the members that are marked as within it. On 36 measured adiabatic electron affinities of transition metals' compounds (mostly oxides and carbonyls, with only two halides), ωB97M-V is off by a mean of 0.20 eV (9.8%), which passes the limit of 12% that was set beforehand, as do its trends."], "members": [{"member": "FeO", "note": "It's within the check. In ωB97M-V, FeO⁻ is a mixture of spins (⟨S²⟩ is 4.30, against 3.75 for a pure quartet), and no energy is corrected for that.", "ωB97M-V": 1.58, "PBE0-D3(BJ)": 1.38, "r²SCAN-D4": 1.38, "B2GP-PLYP-D3(BJ)": 1.89, "CCSD(T)": 1.51}, {"member": "FeOCl", "note": "The quartet of FeOCl lies too close to its sextet to be sure of its spin.", "ωB97M-V": 2.75, "PBE0-D3(BJ)": 2.53, "r²SCAN-D4": 2.45, "B2GP-PLYP-D3(BJ)": 2.44, "CCSD(T)": 2.43}, {"member": "FeOCl2", "note": "In the reference determinant of B2GP-PLYP-D3(BJ), FeOCl2 is a mixture of spins (⟨S²⟩ is 6.64, against 6.00 for a pure quintet), which makes B2GP-PLYP-D3(BJ) less sure.", "ωB97M-V": 4.27, "PBE0-D3(BJ)": 4.01, "r²SCAN-D4": 3.54, "B2GP-PLYP-D3(BJ)": 4.69, "CCSD(T)": 4.11}], "agreement": {"margin": 0.05, "all methods": {"on_each_member's_sign": {"agree": 3, "disagree": 0}, "on_each_pair's_order": {"agree": 3, "disagree": 0}}, "PBE0-D3(BJ) against ωB97M-V": {"on_each_member's_sign": {"agree": 3, "disagree": 0}, "on_each_pair's_order": {"agree": 3, "disagree": 0}, "mean_difference": -0.227, "mean_absolute_difference_as_percent_of_the_mean_size": 7.9, "mean_absolute_difference_in_changes_between_members_as_percent_of_their_mean_size": 2.2}, "r²SCAN-D4 against ωB97M-V": {"on_each_member's_sign": {"agree": 3, "disagree": 0}, "on_each_pair's_order": {"agree": 3, "disagree": 0}, "mean_difference": -0.41, "mean_absolute_difference_as_percent_of_the_mean_size": 14.3, "mean_absolute_difference_in_changes_between_members_as_percent_of_their_mean_size": 19.7}, "B2GP-PLYP-D3(BJ) against ωB97M-V": {"on_each_member's_sign": {"agree": 3, "disagree": 0}, "on_each_pair's_order": {"agree": 3, "disagree": 0}, "mean_difference": 0.14, "mean_absolute_difference_as_percent_of_the_mean_size": 12.1, "mean_absolute_difference_in_changes_between_members_as_percent_of_their_mean_size": 27.1}, "CCSD(T) against ωB97M-V": {"on_each_member's_sign": {"agree": 3, "disagree": 0}, "on_each_pair's_order": {"agree": 3, "disagree": 0}, "mean_difference": -0.183, "mean_absolute_difference_as_percent_of_the_mean_size": 6.4, "mean_absolute_difference_in_changes_between_members_as_percent_of_their_mean_size": 9.3}}}, {"quantity": "the peak of the total cross section for ionisation by electrons, in Å²", "methods_and_checks": ["The binary-encounter-Bethe (BEB) model, on PySCF's Hartree–Fock orbitals with its threshold moved to DFT's ionisation energy, or on G₀W₀'s levels from ωB97X-D3(BJ). Both have core potentials beyond Ne. On 1 measured peak cross section of a transition metal's compound, BEB on Hartree–Fock's levels is off by 0.30 Å² (2.0%), but that is too few to judge."], "members": [{"member": "FeO", "note": "Hartree–Fock's electronic state is only partly like DFT's, so the sum on its levels is rougher than usual.", "BEB on Hartree–Fock's levels": 4.81, "BEB on G₀W₀'s levels": 6.36}, {"member": "FeOCl", "note": "The quartet of FeOCl lies too close to its sextet to be sure of its spin.", "BEB on Hartree–Fock's levels": 7.3, "BEB on G₀W₀'s levels": 8.18}, {"member": "FeOCl2", "note": "In the reference determinant of B2GP-PLYP-D3(BJ), FeOCl2 is a mixture of spins (⟨S²⟩ is 6.64, against 6.00 for a pure quintet), which makes B2GP-PLYP-D3(BJ) less sure.", "BEB on Hartree–Fock's levels": 9.67, "BEB on G₀W₀'s levels": 11.1}], "agreement": {"BEB on G₀W₀'s levels against BEB on Hartree–Fock's levels": {"on_each_member's_sign": {"agree": 3, "disagree": 0}, "on_each_pair's_order": {"agree": 3, "disagree": 0}, "mean_difference": 1.29, "mean_absolute_difference_as_percent_of_the_mean_size": 17.7, "mean_absolute_difference_in_changes_between_members_as_percent_of_their_mean_size": 13.8}}}, {"quantity": "the mean static electronic polarisability, in Å³", "methods_and_checks": ["ωB97M-V without its VV10 term, in PySCF, with all electrons in x2c-TZVPPall and diffuse functions. The polarisability is the electronic part alone, from the dipole in small static fields. The check that follows covers only the members that are marked as within it. On 16 measured polarisabilities (of hydrides, halides, three metallocenes and OsO4), ωB97M-V is off by a mean of 0.31 Å³ (3.6%), which passes the limit of 6% that was set beforehand, as do its trends."], "members": [{"member": "FeO", "ωB97M-V": 5.92}, {"member": "FeOCl", "note": "The quartet of FeOCl lies too close to its sextet to be sure of its spin.", "ωB97M-V": 7.19}, {"member": "FeOCl2", "note": "In the reference determinant of B2GP-PLYP-D3(BJ), FeOCl2 is a mixture of spins (⟨S²⟩ is 6.64, against 6.00 for a pure quintet), which makes B2GP-PLYP-D3(BJ) less sure.", "ωB97M-V": 9.82}]}]}